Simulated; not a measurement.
{"formula": "YbICl2", "space_group": "C2/m", "property": "relaxed structure and formation energy", "method": {"name": "r²SCAN+rVV10", "program": "our DFT code", "known_error": "On layered crystals in our tests, it missed measured formation enthalpies by 0.08 eV per atom and volumes by 1.9% on average. Its competing phases and elements may have used any of our builds. Put on one zero, their energies agreed within 0.13 meV per atom in nine of ten, but about one magnetic run in fifty ended in another state."}, "notes": ["DFT took every step of the relaxation. No distortion of lower symmetry was looked for, except any that an order of spins or orbitals brings, so the crystal may be unstable against one.", "The values with spin–orbit coupling rest on a further run, with no atom moved and the spins started along c. All the others leave it out. In our tests on six compounds, our DFT code and VASP differed by 0.01 eV per atom on average in the coupling's effect on the formation energy.", "The hull is built from a list of measured and predicted phases of these elements, in the same method. Most of those were relaxed by a learned potential and then loosely by DFT, which in a few left the potential's cell as it was.", "The formation energy is relative to fcc Yb, solid I₂ and Cl₂ molecules.", "Our list of phases has no other structure of this formula, so none was compared.", "r²SCAN binds trivalent Yb too weakly, by about 0.6 eV for each Yb atom beyond its usual error, and divalent YbCl₂ by 0.4, in our tests against measurement. It also puts Yb's filled 4f levels too high, which narrows the gap of a compound of divalent Yb or closes it.", "Its gap is called direct or indirect in the zone of the magnetic cell, which is twice as large as the crystal's primitive cell and folds its bands.", "Its two gaps alone don't show whether spin–orbit coupling has inverted the bands.", "Beside the open 4f shell of trivalent Ce, Eu or Yb, the gap in r²SCAN+rVV10 usually opens at the 4f levels, and was 4 to 8 times too narrow in our tests on five oxides.", "r²SCAN+rVV10 can choose the wrong magnetic order, or give one to a crystal that really has none."], "caution": "Some of these results are doubtful; see the notes after them.", "structure": {"cell": {"a": 6.756, "b": 13.177, "c": 6.345, "beta": 110.9}, "sites": [["Yb", "4g", 0, 0.1788, 0], ["I", "4i", 0.2553, 0, 0.2612], ["Cl", "8j", 0.2608, 0.3128, 0.2458]], "relaxed_in": "r²SCAN+rVV10", "before_relaxation": {"source": "a guess, made by putting other elements into another crystal's structure, and relaxing or resizing it with learned potentials", "space_group": "C2/m", "cell": {"a": 6.821, "b": 12.781, "c": 6.948, "beta": 105.54}, "sites": [["Yb", "4g", 0, 0.1758, 0], ["I", "4i", 0.2201, 0, 0.2617], ["Cl", "8j", 0.2453, 0.3105, 0.2214]]}}, "values": {"formation_energy_eV_per_atom": -2.073, "energy_above_hull_meV_per_atom": 38, "cohesive_energy_eV_per_atom": 3.65, "band_gap_eV": 0.08, "gap_is_direct": false, "least_direct_gap_eV": 0.11, "density_g_per_cm3": 4.67, "volume_Å3_per_atom": 32.98, "magnetic_order": "antiferromagnetic", "kind_of_order_is_decided_in_this_method": true, "net_moment_μB_per_formula_unit": 0.0, "formation_energy_with_spin_orbit_eV_per_atom": -2.09, "band_gap_with_spin_orbit_eV": 0.07, "dimensions_of_bonding": 2, "is_polar": false, "nearest_neighbours_Å": {"Yb–Cl": 2.59, "Yb–I": 3.04}, "neighbours": {"Yb": "4 Cl (2 at 2.59 and 2 at 2.62 Å) and 2 I at 3.04 Å [YbCl₄I₂ octahedron, angles 78 to 94°]", "I": "2 Yb at 3.04 Å (102° apart)", "Cl": "2 Yb at 2.59 and 2.62 Å (96° apart)"}, "shortest_distances_of_other_pairs_Å": {"Yb–Yb": 3.86}, "lowest_mixture_of_other_formulas": [{"formula": "Yb6Cl13", "space_group": "C2/c", "share_of_atoms": 0.731, "formation_energy_eV_per_atom": -2.74, "structure_is_from": "the Materials Project"}, {"formula": "I2", "share_of_atoms": 0.202}, {"formula": "Yb2I5", "space_group": "P2_1/m", "share_of_atoms": 0.067, "formation_energy_eV_per_atom": -1.605, "structure_is_by_analogy": true}], "energy_above_that_mixture_meV_per_atom": 38}, "notes_on_the_results": {"notes": ["Through its 2 I and 4 Cl, Yb shares edges with 3 Yb.", "The strongest bonds, judged by their lengths, form layers, and the shortest contact between those is I–I at 3.60 Å.", "Started from a learned potential's guess instead, DFT relaxes the crystal into another form, which isn't clearly lower."]}, "run_times": {"relaxation_and_ground_state": ["The learned potential PET-MAD, first guess at the structure, which DFT may not use (8 atoms): 13 s on 4 vCPUs (Intel Xeon).", "Our DFT code, r²SCAN+rVV10 single point, 12 runs (8 atoms): from 9 s (80 k-points, light settings) to 53 s (80 k-points, spin-polarised, light settings) on 4 vCPUs (Intel Xeon), summing to 5.9 min.", "Our DFT code, r²SCAN+rVV10 single point, 25 runs (spin-polarised, light settings): from 5 s (16 atoms, 40 k-points) to 29 s (16 atoms, 48 k-points) on 16 vCPUs, summing to 5.5 min.", "Our DFT code, r²SCAN+rVV10 relaxation, 14 runs: from 8 s (8 atoms, 192 k-points, 6 steps) to 2.8 min (16 atoms, 192 k-points, spin-polarised, 5 steps) on 16 vCPUs, summing to 13 min.", "Our DFT code, r²SCAN+rVV10 single point with band energies, 3 runs (16 atoms, spin-polarised): from 30 s (60 k-points, bands at 12 k-points) to 78 s (192 k-points, bands at 51 k-points) on 16 vCPUs, summing to 2.5 min.", "Our DFT code, r²SCAN+rVV10+SOC single point with band energies, 2 runs (16 atoms, 60 k-points): 60 s (with a search for the band edges over many further k-points) and 2.0 min (bands at 12 k-points) on 16 vCPUs.", "Together these used 6.7 vCPU-hours."]}}